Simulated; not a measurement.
{"formula": "BaGaB4O8(OH)·H2O", "space_group": "C2/c", "property": "effective masses", "method": {"name": "r²SCAN without spin–orbit coupling or phonons, as the bare bands' conductivity masses, averaged over each edge's carriers at 300 K", "program": "The DFT code and BoltzTraP2 26.3.1", "known_error": "We have no test on bands as narrow as its holes', whose masses depend strongly on the functional, and whose real carriers often hop as small polarons, while in our tests the electrons' masses of 12 semiconductors were 8% off HSE06's."}, "notes": ["A carrier's mass is the harmonic mean over directions.", "The distance to the next band is the least at one k-point, among the states within 0.1 eV of the edge.", "A density-of-states mass gives the effective density of states at 300 K, and can lie under the conductivity mass where a band isn't parabolic.", "Coordinates of k are in the reciprocal axes of the conventional cell.", "The remaining notes are on the crystal's structure and ground state.", "The gap in r²SCAN is typically 20 to 30% too narrow, by our tests."], "caution": "Some of these results are doubtful; see the notes after them.", "structure": {"cell": {"a": 12.432, "b": 7.144, "c": 19.398, "beta": 107.2}, "sites": [["Ba", "8f", 0.2059, 0.1757, 0.1023], ["Ga", "8f", 0.1457, 0.1819, 0.4413], ["H", "8f", 0.0426, 0.2039, 0.202], ["H", "8f", 0.0993, 0.0817, 0.7942], ["H", "8f", 0.1528, 0.1923, 0.7424], ["B", "8f", 0.0105, 0.4881, 0.0781], ["B", "8f", 0.0526, 0.1916, 0.928], ["B", "8f", 0.153, 0.2556, 0.6033], ["B", "8f", 0.1657, 0.2292, 0.2949], ["O", "8f", 0.0122, 0.3056, 0.4378], ["O", "8f", 0.0549, 0.1293, 0.5903], ["O", "8f", 0.0764, 0.3833, 0.928], ["O", "8f", 0.101, 0.1706, 0.3358], ["O", "8f", 0.1198, 0.4531, 0.5972], ["O", "8f", 0.1243, 0.2292, 0.2203], ["O", "8f", 0.129, 0.2026, 0.7862], ["O", "8f", 0.1446, 0.0799, 0.9505], ["O", "8f", 0.2131, 0.2074, 0.551], ["O", "8f", 0.2247, 0.2109, 0.6769]], "relaxed_in": "r²SCAN", "starting_structure": "a calculated one from the Materials Project"}, "values": {"electron_mass_mₑ": 0.57, "electron_masses_by_direction_mₑ": {"at 5° from the normal to the ab plane": 0.53, "along b": 0.57, "at 5° from a": 0.61}, "electron_density_of_states_mass_mₑ": 0.56, "effective_density_of_conduction_states_at_300_K_per_cm3": 1.1e+19, "conduction_bottom_at": "Γ", "distance_to_the_next_conduction_band_eV": 0.27, "hole_mass_mₑ": 22, "hole_masses_by_direction_mₑ": {"normal to the bc plane": 16, "along c": 22, "along b": 37}, "hole_density_of_states_mass_mₑ": 16, "effective_density_of_valence_states_at_300_K_per_cm3": 1.6e+21, "valence_top_at": "zone-boundary point k = (0.5, 0.5, 0)", "distance_to_the_next_valence_band_eV": 0.0}, "ground_state": {"method": "r²SCAN", "program": "dft", "energy_above_hull_meV_per_atom": 1, "magnetic_order": "none"}, "notes_on_the_results": {"notes": ["The valence band comes within 0.02 eV of its top at Γ too.", "A check of the slopes at some points suggests that the interpolation makes the holes about 13% too heavy."]}, "run_times": {"this_property": ["r²SCAN single point with band energies, 6 runs (76 atoms, 15 k-points): from 25 s (bands at 23 k-points) to 3.2 min (bands at 320 k-points) on 16 vCPUs, summing to 9.7 min.", "BoltzTraP2, band interpolation and Boltzmann transport (76 atoms, 15 bands, 410 irreducible k-points): 16 s on 4 vCPUs (AMD EPYC).", "Together these used 2.6 vCPU-hours."]}}